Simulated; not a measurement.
{"formula": "Mg3ZnO4", "space_group": "Cm", "property": "refractive index and optical absorption", "method": {"name": "r²SCAN by independent particles, moved to HSE06's gap, without excitons, local fields, phonons or spin–orbit coupling", "program": "dft", "known_error": "In our tests on 54 crystals with direct gaps over 1.2 eV, it missed the refractive index measured below the gap by 3% on average, while Abbe numbers were about a quarter too high, and absorption near the edge was often only half the measured."}, "notes": ["The remaining notes are on the crystal's structure and ground state.", "The gap in r²SCAN is typically 20 to 30% too narrow, by our tests."], "caution": "The crystal's structure or ground state is in some doubt; see the notes after the results.", "values": {"refractive_index_at_long_wavelengths": 1.7, "electronic_permittivity": 2.88, "refractive_index_at_589_nm": 1.73, "refractive_index_at_589_nm_by_polarisation": {"at 3° from c": 1.72, "along b": 1.72, "nearly perpendicular to the bc plane": 1.73}, "birefringence_at_long_wavelengths": 0.013, "birefringence_at_589_nm": 0.015, "abbe_number": 36, "onset_of_direct_absorption_at_1_per_μm_eV": 4.35, "onset_above_band_gap_eV": 0.03, "onset_of_direct_absorption_at_10_per_μm_eV": 5.24, "direct_absorption_at_589_nm_per_μm": 0, "efficiency_of_an_ideal_solar_cell_0.5_μm_thick_by_direct_absorption_percent": 0.0}, "structure": {"cell": {"a": 11.656, "b": 3.274, "c": 5.655, "beta": 119}, "sites": [["Mg", "2a", 0, 0, 0], ["Mg", "2a", 0.2488, 0, 0.915], ["Mg", "2a", 0.498, 0, 0.5028], ["Zn", "2a", 0.7461, 0, 0.4172], ["O", "2a", 0.0554, 0, 0.723], ["O", "2a", 0.3032, 0, 0.3046], ["O", "2a", 0.5503, 0, 0.2197], ["O", "2a", 0.8053, 0, 0.8086]], "relaxed_in": "r²SCAN", "starting_structure": "an ordered model of a disordered alloy, made by putting other elements into a structure from the Materials Project or the Crystallography Open Database and relaxing it with the learned potential PET-OMat"}, "ground_state": {"method": "r²SCAN", "program": "dft", "energy_above_hull_meV_per_atom": 82, "magnetic_order": "none"}, "notes_on_the_results": {"notes": ["Every transition is moved up by 1.11 eV, which makes the least direct gap 4.32 eV, as in HSE06. That is also its band gap.", "The transition across r²SCAN's least direct gap, at Γ, is allowed: its Kane energy 2|p|²/m is 3.62 eV, as a mean over polarisations. That is summed over the 2 transitions within about 0.03 eV of the lowest. Another strong transition lies only 0.14 eV higher, and isn't counted.", "Some polarisation reaches 1 per μm at 4.33 eV, and at 4.47 eV all of them do, a spread of 0.14 eV. The first polarisation lies at 16° from a and the last at 11° from c, 88° apart.", "Up to 11 eV, the mean ε₂, smoothed, has a peak of 1.3 at 6.8 eV.", "The onsets share the error of HSE06's gap. In our tests on crystals other than halides to which it gave 4 to 6 eV, HSE06 missed 14 measured band gaps by 0.4 eV on average, nearly always too narrow, and 28 edges of absorption by as much, either way.", "The remaining notes are on the crystal's structure and ground state.", "Another structure of this formula, one from the Materials Project in space group Pm-3m, lies 60 meV per atom below the crystal."]}, "run_times": {"this_property": ["HSE06 single point with band energies (8 atoms, 48 k-points, bands at 2 k-points): 7 s on 16 vCPUs (Intel Xeon 6975P-C).", "r²SCAN single point with independent-particle optics, 2 runs (8 atoms, 200 k-points): 12 s (1 k-point for the optics, 13 empty bands) and 1.7 min (23 empty bands) on 4 vCPUs (AMD EPYC).", "Together these used 9.6 vCPU-minutes."]}}